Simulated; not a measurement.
{"formula": "Na3Ca2ReO6", "space_group": "C2/m", "property": "refractive index and optical absorption", "method": {"name": "r²SCAN by independent particles, moved to HSE06's gap, without excitons, local fields, phonons or spin–orbit coupling", "program": "dft", "known_error": "We have no test on magnets, and in our tests on 54 other crystals with direct gaps over 1.2 eV, it missed the refractive index measured below the gap by 3% on average."}, "notes": ["Spin–orbit coupling, which is left out, may change the gap and this spectrum.", "The onsets share the error of HSE06's gap. In our one test on a magnet of a 4d or 5d metal HSE06's gap was about 2 eV wider than the measured one, and in 44 magnetic insulators of 3d metals it missed by 0.7 eV on average.", "The remaining notes are on the crystal's structure and ground state.", "The magnetic orders were compared without spin–orbit coupling, which is strong on Re, and can change which is lowest.", "r²SCAN can choose the wrong magnetic order, or give one to a crystal that really has none."], "caution": "Some of these results are doubtful; see the notes after them.", "values": {"refractive_index_at_long_wavelengths": 1.96, "electronic_permittivity": 3.83, "refractive_index_at_589_nm": 1.61, "refractive_index_at_589_nm_by_polarisation": {"at 9° from c": 1.18, "at 29° from b": 1.58, "at 32° from a": 1.96}, "birefringence_at_long_wavelengths": 0.123, "birefringence_at_589_nm": 0.779, "abbe_number": null, "onset_of_direct_absorption_at_1_per_μm_eV": 1.84, "onset_above_band_gap_eV": 0.02, "onset_of_direct_absorption_at_10_per_μm_eV": 1.87, "direct_absorption_at_589_nm_per_μm": 0, "efficiency_of_an_ideal_solar_cell_0.5_μm_thick_by_direct_absorption_percent": 11.3}, "structure": {"cell": {"a": 5.678, "b": 9.839, "c": 5.74, "beta": 109.4}, "sites": [["Na", "2a", 0, 0, 0], ["Na", "4g", 0, 0.3369, 0], ["Ca", "4h", 0, 0.1681, 0.5], ["Re", "2d", 0, 0.5, 0.5], ["O", "4i", 0.2821, 0, 0.7045], ["O", "8j", 0.2186, 0.3538, 0.715]], "relaxed_in": "r²SCAN", "starting_structure": "a calculated one from the Alexandria database"}, "ground_state": {"method": "r²SCAN", "program": "dft", "energy_above_hull_meV_per_atom": 45, "magnetic_order": "antiferromagnetic"}, "notes_on_the_results": {"notes": ["Every transition is moved up by 1.26 eV, which makes the least direct gap 1.84 eV, as in HSE06. That is also its band gap, to within 0.02 eV.", "The transition across r²SCAN's least direct gap is weak: its Kane energy 2|p|²/m is 0.02 eV, as a mean over polarisations. No transition at that point up to 3.0 eV higher has a mean Kane energy of 1 eV. But absorption is strong just above that gap, so the transition across the least direct gap doesn't describe the edge.", "Some polarisation reaches 1 per μm at 1.84 eV, but from 2.07 to 2.53 eV none does, and only at 3.13 eV do they all. The first polarisation lies at 11° from c and the last at 36° from a, 47° apart. In between, the strongest absorption falls back to 0.00 per μm, at 2.20 eV.", "Up to 9 eV, the mean ε₂, smoothed by 0.1 eV, has 6 peaks, of which the lowest in energy and the most prominent are 2.4 at 1.9 eV, 0.67 at 3.2 eV, 4.7 at 6.0 eV and 3.6 at 8.7 eV.", "The mean index doesn't rise from 656 nm to 486, where it is 2.72 and 2.00, so it has no Abbe number.", "Sunlight (AM1.5G) offers 18.9 mA/cm² above the band gap of 1.83 eV, of which a film 500 nm thick on a mirror, with no reflection at its front, absorbs 8.1. With only the radiative loss of a perfect absorber with that gap, a film's efficiency would be 11.3%. That is as uncertain as the absorption near the edge.", "The shift exceeds the gap that it corrects, so the strength of the absorption near the edge is uncertain. Where that absorption is strong, the index is uncertain too, even at long wavelengths. In a magnet one shift for all transitions is crude, and those within an ion's own shell, which colour many such crystals, are missing. Its magnetic order, with its orbitals, has less symmetry than the given structure, and so adds to any difference between polarisations. Domains, or warmth, would average that part out. If p, d or f levels of Re form a band edge, spin–orbit coupling mixes them, which can brighten a weak or forbidden transition, though not one that parity forbids, and can shrink the spread between polarisations.", "A weaker band lies below the main absorption, and the onset at 1 per μm may be either's.", "HSE06 can hold up moments and open a false gap in a compound of a 4d or 5d metal that is really a metal, as many ruthenates and molybdates are.", "The remaining notes are on the crystal's structure and ground state.", "In its magnetic order, a distortion shifts atoms by up to 0.05 Å, which is averaged out in the structure that is given.", "Without a U, the gap in r²SCAN of a compound with moments on an open d shell can be several times too narrow."]}, "run_times": {"this_property": ["HSE06 single point with band energies (24 atoms, 32 k-points, bands at 8 k-points, spin-polarised): 85 s on 16 vCPUs (Intel Xeon).", "r²SCAN single point with independent-particle optics (24 atoms, 144 k-points, 72-point k-mesh for the optics, 196 bands, k·p interpolation between the k-points, spin-polarised): 2.4 min on 16 vCPUs (Intel Xeon).", "r²SCAN single point with independent-particle optics (24 atoms, 144 k-points, 1 k-point for the optics, 61 empty bands, spin-polarised): 2.6 min on 16 vCPUs (Intel Xeon).", "Together these used 1.7 vCPU-hours."]}}